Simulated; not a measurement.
{"formula": "La2Pd2Si3", "space_group": "Cmcm", "property": "Bader charges", "method": {"name": "r²SCAN, with Bader's analysis of the density", "program": "our DFT code", "known_error": "In our tests on over 100 crystals, our DFT code's and VASP's mean charges of an element differed by 0.01 e in the median, and by about 0.3 e at most, in perchlorates, where our DFT code's match a calculation with all the electrons."}, "notes": ["Sites are numbered by element in the order of the structure's list, and are given only where an element's atoms differ by 0.05 e or more.", "A Bader charge is not an oxidation state: in a salt it's usually smaller, and in an alloy it also counts how the atoms share the space.", "Our own script averages the atoms' charges, and gives any maximum of the density on a bond between two like atoms of a non-metal or metalloid to those atoms.", "Electrons between the atoms, as in an electride, count as an atom's unless the density has a maximum there."], "values": {"mean_charges_e": {"La": 1.46, "Pd": -0.65, "Si": -0.54}, "charges_of_unlike_sites_e": {"Si1": -0.06, "Si2": -0.78}, "mean_basin_volumes_Å3": {"La": 21.1, "Pd": 19.6, "Si": 19.9}}, "structure": {"cell": {"a": 4.382, "b": 18.427, "c": 6.993}, "sites": [["La", "4c", 0, 0.0557, 0.25], ["La", "4c", 0, 0.8442, 0.25], ["Pd", "8f", 0, 0.3053, 0.5481], ["Si", "4c", 0, 0.2242, 0.25], ["Si", "8f", 0, 0.4417, 0.0744]], "relaxed_in": "r²SCAN", "starting_structure": "a calculated one from the Alexandria database"}, "ground_state": {"method": "r²SCAN", "program": "our DFT code", "energy_above_hull_meV_per_atom": 98, "magnetic_order": "none"}, "run_times": {"this_property": ["Our DFT code, r²SCAN single point with Bader charges (14 atoms, 360 k-points): 28 s on 16 vCPUs (Intel Xeon)."]}}